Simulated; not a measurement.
{"material": "amorphous Zn₃₈Ga₃₅In₂₇ oxide", "nominal_atomic_percent": {"Ga": 15.15, "In": 11.69, "O": 56.71, "Zn": 16.45}, "how_its_cells_were_made": "The learned potential PET-MAD-S 1.6 cooled 6 melts of about 97 atoms (starting temperature 3100 to 3700 K) at 67 to 80 K/ps, with its pressure corrected to DFT's, to 45% of their starting temperature, and then to 300 K in a few ps. VASP, in r²SCAN+rVV10 without spin, then relaxed each glass's atoms and volume at 0 K. Springs kept the hot anions from pairing. So fast a quench leaves more disorder than a real glass has, and the composition may really crystallise or unmix.", "cell": "Number 1 of 6. One cell's values scatter about the glass's.", "atoms_in_the_cell": {"Ga": 15, "In": 11, "O": 55, "Zn": 16}, "structure": {"method": "A learned potential's quench, last relaxed in r²SCAN+rVV10 by our DFT code.", "cubic_cell_side_angstrom": 10.593, "positions_angstrom": {"Ga": [[3.78, 0.94, 8.52], [4.36, 7.46, 9.01], [0.98, 5.56, 4.5], [5.65, 7.9, 2.87], [5.16, 5.64, 6.75], [0.29, 8.17, 5.37], [3.66, 10.48, 2.93], [6.46, 4.68, 2.05], [6.77, 7.31, 0.15], [2.35, 7.82, 2.96], [6.43, 3.13, 4.56], [7.75, 5.09, 8.65], [7.18, 2.53, 10.28], [9.45, 9.49, 0.3], [5.64, 0.53, 5.57]], "In": [[3.09, 3.11, 6.48], [7.26, 0.38, 2.31], [9.34, 7.64, 8.28], [9.28, 6.58, 2.15], [4.36, 2.46, 1.42], [4.02, 8.59, 5.66], [8.21, 5.46, 5.23], [1.37, 7.95, 10.58], [0.18, 10.52, 2.81], [6.78, 10.09, 8.39], [1.04, 0.48, 5.99]], "O": [[7.01, 1.22, 4.22], [3.22, 4.15, 0.69], [0.02, 1.95, 2.99], [10.08, 4.46, 4.74], [9.9, 7.66, 0.48], [5.99, 8.52, 4.55], [5.25, 0.55, 1.89], [3.19, 5.94, 8.8], [0.95, 6.5, 6.04], [4.07, 8.74, 2.09], [7.68, 6.85, 9.16], [2.71, 1.41, 2.22], [2.2, 1.9, 5.15], [8.45, 3.69, 9.58], [0.69, 2.39, 10.34], [5.77, 8.83, 9.66], [8.94, 5.39, 7.26], [2.16, 4.57, 3.49], [3.1, 8.73, 9.6], [6.56, 1.52, 8.9], [10.25, 4.66, 1.7], [8.19, 1.81, 1.02], [5.9, 3.58, 0.51], [9.24, 8.11, 6.3], [10.11, 1.68, 6.86], [5.12, 3.54, 3.17], [1.89, 9.08, 6.16], [4.18, 10.46, 4.68], [4.93, 7.44, 7.2], [5.24, 6.09, 2.57], [3.71, 0.82, 10.35], [1.97, 9.61, 3.2], [1.23, 3.83, 7.42], [5.17, 6.44, 10.34], [3.58, 5.02, 6.02], [6.79, 8.54, 1.56], [1.95, 0.63, 8.02], [3.4, 7.15, 4.29], [5.19, 2.35, 5.84], [6.15, 5.2, 5.27], [8.71, 9.56, 9.23], [5.98, 4.66, 8.14], [7.68, 4.05, 3.36], [7.77, 3.1, 6.05], [4.77, 10.46, 7.35], [7.25, 10.35, 6.36], [0.76, 7.68, 8.61], [7.58, 5.86, 1.13], [10.27, 9.97, 4.8], [0.69, 9.97, 0.56], [2.17, 6.72, 1.43], [8.97, 9.89, 2.04], [3.98, 2.76, 8.32], [8.33, 7.05, 3.91], [0.55, 7.23, 3.6]], "Zn": [[7.79, 8.59, 5.15], [1.82, 1.0, 0.36], [4.62, 9.73, 0.38], [9.45, 3.39, 3.17], [9.99, 3.71, 6.63], [1.92, 9.21, 8.1], [1.55, 4.67, 1.47], [3.94, 5.96, 1.11], [9.72, 3.16, 0.46], [1.79, 5.78, 7.57], [6.26, 2.81, 7.44], [1.77, 2.64, 3.46], [4.13, 5.2, 4.07], [8.47, 1.23, 5.91], [4.14, 4.36, 9.46], [0.7, 2.23, 8.48]]}}, "density": {"method": "The volume that VASP's r²SCAN+rVV10 gave after the learned potential's quench.", "known_error": "It was 4% from the measured density (root mean square) in 45 oxide glasses and dense films.", "g_per_cm3": 5.92}, "thermal_conductivity": {"method": "Calculated by the harmonic theory of Allen and Feldman, in r²SCAN+rVV10 without spin, by our plane-wave PAW DFT code. That relaxed the cell's atoms again at its volume, to 0.003 eV/Å, and found its force constants by perturbation theory, at 500 eV and Γ. They were interpolated to 4×4×4 wavevectors, with the long-ranged forces of the Born charges. A mode's diffusivity sums its couplings to the others by the heat flux, and we gave that sum's delta function a Gaussian's standard deviation of 1 meV, which is four spacings of the lower half of the modes. The modes have Bose–Einstein statistics, and the structure is frozen at every temperature. Anharmonicity, the long free paths of sound waves, any electrons' heat and a film's interfaces are left out.", "known_error": "It usually reads low, and it failed its check on films. For about 55 bulk oxide glasses at room temperature, it gave a median 0.8 of the measured value, and 0.65 to 1.1 for eight in ten. About a quarter of those were measured as diffusivities, which we multiplied by our own heat capacities. For 19 oxide and nitride films the median was 0.8 too, but that range was 0.5 to 1.6, and it predicted the changes between one laboratory's films no better than assuming none. In–Zn and In–Ga–Zn oxides read 0.45 to 0.75, and no oxide of Hf or Zr could be checked. Other temperatures are nearly unchecked, and the cold values can be much lower still, as Si₃N₄'s was at 100 K.", "cautions": ["Some of these results are doubtful; see the notes after them."], "at_300_k_w_per_m_k": 0.775, "along_x_y_and_z_at_300_k_w_per_m_k": [0.771, 0.771, 0.784], "by_temperature_w_per_m_k": {"100 K": 0.454, "150 K": 0.585, "200 K": 0.673, "250 K": 0.733, "300 K": 0.775, "400 K": 0.826, "500 K": 0.853, "600 K": 0.869}, "notes_on_the_results": {"cautions": ["In this cell, some interpolated modes away from Γ are imaginary, and are left out."]}}, "dielectric_response": {"method": "Perturbation theory in r²SCAN+rVV10 by our DFT code, on a shifted 2×2×2 mesh, with the ions' part from the harmonic modes at Γ. One soft mode can dominate that part in a cell.", "known_error": "These weren't themselves checked against measurements. In 356 oxide cells both constants were a median 2% above those of a method in VASP, whose static constant erred by about 25% against measured oxides. That one was 1.6 to 1.8 times too high for five of nine films with much La or Zr, and only 0.4 to 0.6 of the four highest measured constants, those of Nb₂O₅, SrTa₂O₆, LaLuO₃ and a bismuth borate.", "electronic_dielectric_constant": 4.13, "static_dielectric_constant": 18.4, "mean_born_charges_e": {"Ga": 2.93, "In": 3.2, "O": -2.06, "Zn": 2.15}}, "run_times": ["r²SCAN+rVV10 relaxation, perturbation theory with a field and Allen–Feldman sums in our DFT code (97 atoms): 568 s on 16 vCPUs (AMD EPYC)."]}